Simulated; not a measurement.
{"formula": "Mn4Nb2O9", "space_group": "P-3c1", "property": "relaxed structure and ground state", "method": {"name": "r²SCANh", "program": "dft", "in_general": "The crystal is relaxed with density functional theory in a plane-wave PAW code, using r²SCANh, a hybrid of r²SCAN with a tenth of exact exchange, with spin. DFT starts from a learned potential's guess (PET-MAD or PET-OMat) where that lies near the starting structure, and from the starting structure too where the guess goes far. A few collinear magnetic orders are tried wherever a moment survives, and the relaxation keeps the starting symmetry unless such an order lowers it. All this is at 0 K, for perfectly ordered crystals, without zero-point energy, spin–orbit coupling, a Hubbard U or long-range dispersion forces. Here r²SCAN relaxes each crystal first and searches its magnetic orders. r²SCANh then relaxes it again on a coarser k-mesh, and its energy is corrected to the usual mesh by the change that r²SCAN shows between the two. That leaves an error of about 2 meV per atom in an insulator, and up to 20 in a metal. Where both functionals give a crystal no moments and a gap of over 0.15 eV, and r²SCAN shows that the coarser mesh displaces its structure, that is corrected in the same way."}, "structure": {"cell": {"a": 5.294, "c": 14.266}, "sites": [["Mn", "4d", "1/3", "2/3", 0.0179], ["Mn", "4d", "1/3", "2/3", 0.302], ["Nb", "4c", 0, 0, 0.1422], ["O", "6f", 0.2787, 0, 0.25], ["O", "12g", 0.0266, 0.3361, 0.9143]], "relaxed_in": "r²SCANh", "starting_structure": "a measured one from the Crystallography Open Database", "before_relaxation": {"space_group": "P-3c1", "cell": {"a": 5.329, "c": 14.315}, "sites": [["Mn", "4d", "1/3", "2/3", 0.019], ["Mn", "4d", "1/3", "2/3", 0.3034], ["Nb", "4c", 0, 0, 0.1426], ["O", "6f", 0.276, 0, 0.25], ["O", "12g", 0.028, 0.336, 0.914]]}}, "values": {"volume_Å3_per_atom": 11.54, "density_g_per_cm3": 5.27, "formation_energy_eV_per_atom": -2.512, "band_gap_eV": 3.1, "least_direct_gap_eV": 3.1, "magnetic_order": "antiferromagnetic", "net_spin_moment_μB_per_formula_unit": 0.0, "largest_atomic_spin_moment_μB": 4.18}, "measured": ["Measured at an unlisted temperature: a = 5.329 Å and c = 14.315 Å (Rohweder and Müller-Buschbaum, Journal of the Less Common Metals, 1988; COD 2002395). The relaxed volume is 1.6% smaller. In the measured cell, the relaxed fractional coordinates put every atom within 0.02 Å of its measured place."], "notes_on_the_results": {"notes": ["Relaxed Mn₄Nb₂O₉: space group P-3c1, 30 atoms in the primitive cell, 11.54 Å³ per atom, 5.27 g/cm³", "Neighbours: Mn1 has 6 O (3 at 2.13 and 3 at 2.25 Å) [MnO₆ octahedron, angles 81 to 101°]. Mn2 has 6 O (3 at 2.06 and 3 at 2.33 Å) [MnO₆ octahedron, uneven bonds, angles 78 to 108°]. Nb has 6 O (3 at 1.89 and 3 at 2.13 Å) [NbO₆ octahedron, uneven bonds, angles 74 to 103°]. O1 has 2 Mn at 2.06 Å and 2 Nb at 2.13 Å. O2 has 1 Nb at 1.89 Å and 3 Mn (1 at 2.13, 1 at 2.25 and 1 at 2.33 Å). The shortest Nb–Nb distance is 3.08 Å, Mn–Mn 3.08 Å and Mn–Nb 3.16 Å.", "Formation energy: −2.512 eV per atom, from antiferromagnetic δ-Mn (space group Im-3m, not its usual form), bcc Nb (space group Im-3m) and O₂ molecules.", "Magnetism: antiferromagnetic, with no net moment. Spins are parallel out to 3.08 Å, and opposed in all of the Mn1–Mn1 pairs at 3.10 Å and in all of the Mn2–Mn2 pairs at 3.40 Å. The spins form alternating (100) layers, 1.5 to 3.1 Å apart. The moments within atomic spheres, whose radii are about 0.4 of each atom's shortest bond and so grow with it, are Mn1 ±4.18, Mn2 ±4.10 μB. r²SCAN searched the magnetic orders from 52 collinear starts, and its best with opposed spins was then relaxed in r²SCANh, as were parallel spins. In r²SCANh it lies 51 meV per Mn below them. In r²SCAN itself, the best order with opposed spins lies 70 meV per Mn below parallel spins.", "r²SCAN had relaxed the crystal to 11.53 Å³ per atom.", "Band gap (r²SCANh): 3.10 eV, direct, at Γ. On this structure r²SCAN's gap is 2.06 eV, and direct."]}, "run_times": {"this_calculation": ["The learned potential PET-OMat, first guess at the structure, which DFT may not use (30 atoms): 15 s on 4 vCPUs (Intel Xeon).", "r²SCAN single point, 13 runs (30 atoms, 36 k-points, spin-polarised): from 13 s to 35 s (both of those: light settings) on 4 vCPUs, summing to 5.0 min.", "r²SCAN single point, 46 runs (spin-polarised): from 4 s (30 atoms, 36 k-points, light settings) to 24 s (60 atoms, 18 k-points, light settings) on 16 vCPUs, summing to 7.5 min.", "r²SCAN relaxation, 2 runs (30 atoms, 36 k-points, spin-polarised): 10 s (7 steps) and 14 s (6 steps) on 16 vCPUs (AMD EPYC).", "r²SCANh single point, 2 runs (30 atoms, 36 k-points, spin-polarised): 55 s to 2.1 min each on 32 vCPUs.", "r²SCANh single point (30 atoms, 36 k-points, spin-polarised): 48 s on 16 vCPUs (AMD EPYC).", "PBEsol+U single point, 2 runs (30 atoms, 9 k-points, spin-polarised): 6 to 8 s each on 4 vCPUs (AMD EPYC).", "r²SCANh single point, 2 runs (30 atoms, 36 k-points, spin-polarised): 3.0 to 3.4 min each on 32 vCPUs (Intel Xeon).", "r²SCANh relaxation, 2 runs (30 atoms, 36 k-points, spin-polarised, 5 steps): 1.9 to 2.0 min each on 32 vCPUs (AMD EPYC).", "r²SCAN single point with band energies, 2 runs (30 atoms, 144 k-points, spin-polarised): 15 s (bands at 4 k-points) and 52 s (bands at 48 k-points) on 16 vCPUs (AMD EPYC).", "Together these used 10 vCPU-hours."]}}